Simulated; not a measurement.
{"formula": "Ca2Rh5InB2", "space_group": "P4/mbm", "property": "relaxed structure and formation energy", "method": {"name": "r²SCAN", "program": "dft", "known_error": "On alloys and other crystals with few anions or none in our tests, it missed measured formation enthalpies by 0.05 eV per atom and volumes by 1.5% on average. Its competing phases and elements may have used any of our builds. Put on one zero, their energies agreed within 0.13 meV per atom in nine of ten, but about one magnetic run in fifty ended in another state."}, "notes": ["A learned potential took the relaxation's first steps, and DFT finished it. No distortion of lower symmetry was looked for, except any that an order of spins or orbitals brings, so the crystal may be unstable against one.", "The hull is built from a list of measured and predicted phases of these elements, in the same method. Most of those were relaxed by a learned potential and then loosely by DFT, which in a few left the potential's cell as it was.", "In our tests the cohesive energies of 22 transition metals missed by 0.4 eV per atom on average, and a compound carries its elements' errors in proportion.", "The states at the Fermi level are averaged over about 0.1 eV.", "A label such as Rh1 counts that element's sites, in the structure's order.", "Our list of phases has no other structure of this formula, so none was compared."], "structure": {"cell": {"a": 9.824, "c": 3.026}, "sites": [["Ca", "4g", 0.1775, 0.6775, 0], ["Rh", "2c", 0, 0.5, 0.5], ["Rh", "8j", 0.0694, 0.2287, 0.5], ["In", "2a", 0, 0, 0], ["B", "4g", 0.3786, 0.8786, 0]], "relaxed_in": "r²SCAN", "before_relaxation": {"source": "a calculated one from the Alexandria database", "space_group": "P4/mbm", "cell": {"a": 9.931, "c": 3.039}, "sites": [["Ca", "4g", 0.1783, 0.6783, 0], ["Rh", "2c", 0, 0.5, 0.5], ["Rh", "8j", 0.0687, 0.229, 0.5], ["In", "2a", 0, 0, 0], ["B", "4g", 0.379, 0.879, 0]]}}, "values": {"formation_energy_eV_per_atom": -0.651, "energy_above_hull_meV_per_atom": 0, "cohesive_energy_eV_per_atom": 5.27, "band_gap_eV": 0.0, "states_at_fermi_level_per_eV_per_atom": 0.32, "unenhanced_sommerfeld_coefficient_mJ_per_K2_per_mol_of_atoms": 0.74, "density_g_per_cm3": 8.31, "volume_Å3_per_atom": 14.6, "magnetic_order": "none", "dimensions_of_bonding": 3, "is_polar": false, "nearest_neighbours_Å": {"Rh–B": 2.17, "Rh–In": 2.79, "Ca–B": 2.8}, "neighbours": {"Ca": "3 B (1 at 2.80 and 2 at 2.99 Å), 10 Rh (2 at 2.89, 4 at 2.95 and 4 at 3.00 Å) and 2 Ca at 3.03 Å", "Rh1": "4 B at 2.27 Å, 6 Rh (4 at 2.75 and 2 at 3.03 Å) and 4 Ca at 2.89 Å", "Rh2": "2 B at 2.17 Å (88° apart), 4 Rh (1 at 2.75, 1 at 2.81 and 2 at 3.03 Å), 2 In at 2.79 Å and 4 Ca (2 at 2.95 and 2 at 3.00 Å)", "In": "8 Rh at 2.79 Å and 2 In at 3.03 Å", "B": "6 Rh (4 at 2.17 and 2 at 2.27 Å) and 3 Ca (1 at 2.80 and 2 at 2.99 Å)"}, "shortest_distances_of_other_pairs_Å": {"Ca–In": 3.62}, "lowest_mixture_of_other_formulas": [{"formula": "CaRh3B2", "space_group": "P6/mmm", "share_of_atoms": 0.6, "formation_energy_eV_per_atom": -0.687, "structure_is_from": "the Materials Project"}, {"formula": "CaRh6In5", "space_group": "Cmmm", "share_of_atoms": 0.133, "formation_energy_eV_per_atom": -0.546, "structure_is_from": "Alexandria"}, {"formula": "CaRhIn", "space_group": "Pnma", "share_of_atoms": 0.133, "formation_energy_eV_per_atom": -0.614, "structure_is_from": "the Materials Project"}, {"formula": "CaRh2", "space_group": "P6_3/mmc", "share_of_atoms": 0.133, "formation_energy_eV_per_atom": -0.448, "structure_is_by_analogy": true}], "energy_above_that_mixture_meV_per_atom": -25}, "notes_on_the_results": {"notes": ["The formation energy is relative to fcc Ca, fcc Rh, tetragonal In and α-rhombohedral B.", "The relaxed crystal is itself among the listed phases, one from Alexandria.", "No lower state came from starting with parallel spins."]}, "run_times": {"relaxation_and_ground_state": ["The learned potential PET-MAD, first guess at the structure, which DFT may not use (20 atoms): 21 s on 4 vCPUs (Intel Xeon).", "r²SCAN single point, 4 runs (20 atoms): from 17 s (108 k-points, light settings) to 28 s (32 k-points, spin-polarised) on 4 vCPUs (AMD EPYC), summing to 95 s.", "r²SCAN single point (20 atoms, 288 k-points): 14 s on 16 vCPUs (AMD EPYC).", "r²SCAN relaxation (20 atoms, 126 k-points, 5 steps): 11 s on 16 vCPUs (AMD EPYC).", "r²SCAN single point with band energies (20 atoms, 144 k-points, bands at 108 k-points): 24 s on 16 vCPUs (AMD EPYC).", "Together these used 21 vCPU-minutes."]}}